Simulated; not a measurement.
{"material": "amorphous Zr₀.₉Hf₀.₁O₂ on GaN", "family": "amorphous insulators on GaN and silicon carbide", "design": {"channel": "GaN", "host": "Zr", "guest": "Hf", "share": 0.1, "nitrogen": 0}, "what": "one periodic stack of amorphous Zr₀.₉Hf₀.₁O₂ and GaN(0001), with two interfaces", "formula": "Ga120Hf4Zr31H18N120O79", "method": "Quenched from the melt with the learned potential PET-MAD, and partly relaxed in r²SCAN with the channel's inner planes held. The barriers use this stack's line-up, HSE06 edges for the channel, and dielectric-dependent PBE0 edges for the vibrating glass. The channel is two mirrored halves, whose backs are capped with hydrogen and face each other across a gap.", "check_against_measurements": {"summary": "Barriers for holes were compared with 18 photoemission values from three groups, mostly of simple oxides on GaN. A change of insulator within one group's values was 0.63 eV off, against 1.03 eV for predicting no change, but among the metal oxides alone it was hardly better than predicting no change. Barriers for electrons failed the same check (1.6 eV off, no better than no change), and oxynitrides, the interface's own dipole and the other properties are unchecked.", "properties": {"barrier for holes": {"bar": "missed, with an error in a change of 0.63 eV, where 0.5 was allowed and predicting no change gives 1.03", "least_change_taken_as_resolved": "0.65 eV"}}, "failed": {"barrier for electrons": "an error in a change of 1.63 eV, against a bar of 0.50 and 1.60 for predicting no change"}}, "caveats": ["The hybrid's gaps of these glasses can miss those of real films by about 2 eV either way. Silica's is 9.9 eV against a measured 8.9 (Afanas'ev and Stesmans, 2000), and MgO's barriers on GaN are 2.3 eV for holes and 0.1 for electrons, against a measured 1.2 and 2.8 (Supardan and colleagues, 2019)."], "caution": "Some of these results are doubtful; see the notes after them.", "against_photoemission": "This very pair wasn't compared. In the check's ZrO₂ on GaN, the insulator's conduction edge over the channel's valence edge is 0.32 eV below one group's measured value, and the barrier for holes is 0.75 eV above one group's measured value. This design may miss by another amount.", "quench_ps": 14.1, "barriers_ev": {"electrons": 1.516, "holes": 0.908}, "r2scan_gap_at_one_k_point_ev": 2.375, "largest_force_left_ev_angstrom": 0.069, "structure_from_learned_potential": {"lattice_angstrom": [[9.567, 5.524, 0.0], [-9.567, 5.524, 0.0], [0.0, 0.0, 45.359]], "sites_fractional": [["Ga", 0.0004, 0.5, 0.6191], ["Ga", 0.1668, 0.8332, 0.619], ["Ga", 0.0035, 0.0007, 0.6199], ["Ga", 0.1662, 0.3321, 0.6176], ["Ga", 0.3315, 0.6652, 0.6167], ["Ga", 0.3335, 0.1657, 0.621], ["Ga", 0.5022, 0.5, 0.6162], ["Ga", 0.6674, 0.8332, 0.6112], ["Ga", 0.5012, 0.0004, 0.6188], ["Ga", 0.667, 0.332, 0.6188], ["Ga", 0.8385, 0.6707, 0.6188], ["Ga", 0.8329, 0.1698, 0.6198], ["N", 0.1651, 0.6662, 0.604], ["N", 0.3343, 0.9995, 0.6053], ["N", 0.168, 0.1661, 0.6049], ["N", 0.3328, 0.4991, 0.6032], ["N", 0.4998, 0.8326, 0.6039], ["N", 0.5001, 0.3307, 0.6047], ["N", 0.672, 0.6688, 0.6035], ["N", 0.8353, 0.0029, 0.6055], ["N", 0.6675, 0.1667, 0.6041], ["N", 0.8334, 0.5008, 0.6048], ["N", 0.0021, 0.8353, 0.604], ["N", 0.9991, 0.333, 0.6044], ["Ga", 0.1655, 0.6665, 0.5613], ["Ga", 0.3331, 0.0001, 0.562], ["Ga", 0.1675, 0.1665, 0.5618], ["Ga", 0.3327, 0.4995, 0.5608], ["Ga", 0.4985, 0.8335, 0.5603], ["Ga", 0.4997, 0.3316, 0.5616], ["Ga", 0.6679, 0.6656, 0.5602], ["Ga", 0.836, 0.0027, 0.5611], ["Ga", 0.6671, 0.167, 0.5615], ["Ga", 0.8334, 0.4999, 0.5617], ["Ga", 0.0005, 0.8336, 0.5615], ["Ga", 0.9999, 0.3337, 0.5615], ["N", 0.0, 0.5, 0.5472], ["N", 0.1667, 0.8333, 0.5472], ["N", 0.0, 0.0, 0.5472], ["N", 0.1667, 0.3333, 0.5472], ["N", 0.3333, 0.6667, 0.5472], ["N", 0.3333, 0.1667, 0.5472], ["N", 0.5, 0.5, 0.5472], ["N", 0.6667, 0.8333, 0.5472], ["N", 0.5, 0.0, 0.5472], ["N", 0.6667, 0.3333, 0.5472], ["N", 0.8333, 0.6667, 0.5472], ["N", 0.8333, 0.1667, 0.5472], ["Ga", 0.0, 0.5, 0.504], ["Ga", 0.1667, 0.8333, 0.504], ["Ga", 0.0, 0.0, 0.504], ["Ga", 0.1667, 0.3333, 0.504], ["Ga", 0.3333, 0.6667, 0.504], ["Ga", 0.3333, 0.1667, 0.504], ["Ga", 0.5, 0.5, 0.504], ["Ga", 0.6667, 0.8333, 0.504], ["Ga", 0.5, 0.0, 0.504], ["Ga", 0.6667, 0.3333, 0.504], ["Ga", 0.8333, 0.6667, 0.504], ["Ga", 0.8333, 0.1667, 0.504], ["N", 0.1667, 0.6667, 0.4899], ["N", 0.3333, 1.0, 0.4899], ["N", 0.1667, 0.1667, 0.4899], ["N", 0.3333, 0.5, 0.4899], ["N", 0.5, 0.8333, 0.4899], ["N", 0.5, 0.3333, 0.4899], ["N", 0.6667, 0.6667, 0.4899], ["N", 0.8333, 1.0, 0.4899], ["N", 0.6667, 0.1667, 0.4899], ["N", 0.8333, 0.5, 0.4899], ["N", 0.0, 0.8333, 0.4899], ["N", 1.0, 0.3333, 0.4899], ["Ga", 0.1667, 0.6667, 0.4468], ["Ga", 0.3333, 1.0, 0.4468], ["Ga", 0.1667, 0.1667, 0.4468], ["Ga", 0.3333, 0.5, 0.4468], ["Ga", 0.5, 0.8333, 0.4468], ["Ga", 0.5, 0.3333, 0.4468], ["Ga", 0.6667, 0.6667, 0.4468], ["Ga", 0.8333, 1.0, 0.4468], ["Ga", 0.6667, 0.1667, 0.4468], ["Ga", 0.8333, 0.5, 0.4468], ["Ga", 0.0, 0.8333, 0.4468], ["Ga", 1.0, 0.3333, 0.4468], ["N", 0.0, 0.5, 0.4327], ["N", 0.1667, 0.8333, 0.4327], ["N", 0.0, 0.0, 0.4327], ["N", 0.1667, 0.3333, 0.4327], ["N", 0.3333, 0.6667, 0.4327], ["N", 0.3333, 0.1667, 0.4327], ["N", 0.5, 0.5, 0.4327], ["N", 0.6667, 0.8333, 0.4327], ["N", 0.5, 0.0, 0.4327], ["N", 0.6667, 0.3333, 0.4327], ["N", 0.8333, 0.6667, 0.4327], ["N", 0.8333, 0.1667, 0.4327], ["Ga", 0.0, 0.5, 0.3895], ["Ga", 0.1667, 0.8333, 0.3895], ["Ga", 0.0, 0.0, 0.3895], ["Ga", 0.1667, 0.3333, 0.3895], ["Ga", 0.3333, 0.6667, 0.3895], ["Ga", 0.3333, 0.1667, 0.3895], ["Ga", 0.5, 0.5, 0.3895], ["Ga", 0.6667, 0.8333, 0.3895], ["Ga", 0.5, 0.0, 0.3895], ["Ga", 0.6667, 0.3333, 0.3895], ["Ga", 0.8333, 0.6667, 0.3895], ["Ga", 0.8333, 0.1667, 0.3895], ["N", 0.1667, 0.6667, 0.3754], ["N", 0.3333, 1.0, 0.3754], ["N", 0.1667, 0.1667, 0.3754], ["N", 0.3333, 0.5, 0.3754], ["N", 0.5, 0.8333, 0.3754], ["N", 0.5, 0.3333, 0.3754], ["N", 0.6667, 0.6667, 0.3754], ["N", 0.8333, 1.0, 0.3754], ["N", 0.6667, 0.1667, 0.3754], ["N", 0.8333, 0.5, 0.3754], ["N", 0.0, 0.8333, 0.3754], ["N", 1.0, 0.3333, 0.3754], ["H", 0.3333, 1.0, 0.3529], ["H", 0.1667, 0.1667, 0.3529], ["H", 0.3333, 0.5, 0.3529], ["H", 0.5, 0.8333, 0.3529], ["H", 0.6667, 0.6667, 0.3529], ["H", 0.6667, 0.1667, 0.3529], ["H", 0.8333, 0.5, 0.3529], ["H", 0.0, 0.8333, 0.3529], ["H", 1.0, 0.3333, 0.3529], ["Ga", 0.9999, 0.4987, 0.001], ["Ga", 0.1686, 0.8324, 0.0001], ["Ga", 0.0051, 0.0018, 0.9982], ["Ga", 0.1665, 0.3319, 0.0001], ["Ga", 0.334, 0.6672, 0.0002], ["Ga", 0.3361, 0.1663, 0.9986], ["Ga", 0.5028, 0.5056, 0.0008], ["Ga", 0.6727, 0.838, 0.0024], ["Ga", 0.505, 0.9997, 0.0007], ["Ga", 0.6656, 0.3359, 0.9994], ["Ga", 0.8367, 0.6709, 0.0006], ["Ga", 0.8339, 0.1684, 0.0023], ["N", 0.166, 0.6655, 0.0145], ["N", 0.3369, 0.0007, 0.0133], ["N", 0.1713, 0.1669, 0.0134], ["N", 0.3333, 0.4999, 0.0138], ["N", 0.5025, 0.8332, 0.0146], ["N", 0.4987, 0.3351, 0.0137], ["N", 0.6701, 0.6694, 0.0148], ["N", 0.8406, 0.0043, 0.0147], ["N", 0.6665, 0.1701, 0.0145], ["N", 0.8336, 0.502, 0.0139], ["N", 0.003, 0.8349, 0.0143], ["N", 0.0012, 0.3342, 0.0152], ["Ga", 0.1665, 0.6666, 0.0573], ["Ga", 0.3337, 0.0004, 0.0568], ["Ga", 0.1674, 0.1664, 0.0566], ["Ga", 0.3331, 0.4998, 0.057], ["Ga", 0.5, 0.8332, 0.0575], ["Ga", 0.4995, 0.3331, 0.0569], ["Ga", 0.6673, 0.6667, 0.0577], ["Ga", 0.8354, 0.0008, 0.0575], ["Ga", 0.6665, 0.1675, 0.0574], ["Ga", 0.8333, 0.5002, 0.0571], ["Ga", 0.0005, 0.8338, 0.0571], ["Ga", 0.0006, 0.3338, 0.0577], ["N", 0.0, 0.5, 0.0714], ["N", 0.1667, 0.8333, 0.0714], ["N", 0.0, 0.0, 0.0714], ["N", 0.1667, 0.3333, 0.0714], ["N", 0.3333, 0.6667, 0.0714], ["N", 0.3333, 0.1667, 0.0714], ["N", 0.5, 0.5, 0.0714], ["N", 0.6667, 0.8333, 0.0714], ["N", 0.5, 0.0, 0.0714], ["N", 0.6667, 0.3333, 0.0714], ["N", 0.8333, 0.6667, 0.0714], ["N", 0.8333, 0.1667, 0.0714], ["Ga", 0.0, 0.5, 0.1145], ["Ga", 0.1667, 0.8333, 0.1145], ["Ga", 0.0, 0.0, 0.1145], ["Ga", 0.1667, 0.3333, 0.1145], ["Ga", 0.3333, 0.6667, 0.1145], ["Ga", 0.3333, 0.1667, 0.1145], ["Ga", 0.5, 0.5, 0.1145], ["Ga", 0.6667, 0.8333, 0.1145], ["Ga", 0.5, 0.0, 0.1145], ["Ga", 0.6667, 0.3333, 0.1145], ["Ga", 0.8333, 0.6667, 0.1145], ["Ga", 0.8333, 0.1667, 0.1145], ["N", 0.1667, 0.6667, 0.1286], ["N", 0.3333, 1.0, 0.1286], ["N", 0.1667, 0.1667, 0.1286], ["N", 0.3333, 0.5, 0.1286], ["N", 0.5, 0.8333, 0.1286], ["N", 0.5, 0.3333, 0.1286], ["N", 0.6667, 0.6667, 0.1286], ["N", 0.8333, 1.0, 0.1286], ["N", 0.6667, 0.1667, 0.1286], ["N", 0.8333, 0.5, 0.1286], ["N", 0.0, 0.8333, 0.1286], ["N", 1.0, 0.3333, 0.1286], ["Ga", 0.1667, 0.6667, 0.1718], ["Ga", 0.3333, 1.0, 0.1718], ["Ga", 0.1667, 0.1667, 0.1718], ["Ga", 0.3333, 0.5, 0.1718], ["Ga", 0.5, 0.8333, 0.1718], ["Ga", 0.5, 0.3333, 0.1718], ["Ga", 0.6667, 0.6667, 0.1718], ["Ga", 0.8333, 1.0, 0.1718], ["Ga", 0.6667, 0.1667, 0.1718], ["Ga", 0.8333, 0.5, 0.1718], ["Ga", 0.0, 0.8333, 0.1718], ["Ga", 1.0, 0.3333, 0.1718], ["N", 0.0, 0.5, 0.1859], ["N", 0.1667, 0.8333, 0.1859], ["N", 0.0, 0.0, 0.1859], ["N", 0.1667, 0.3333, 0.1859], ["N", 0.3333, 0.6667, 0.1859], ["N", 0.3333, 0.1667, 0.1859], ["N", 0.5, 0.5, 0.1859], ["N", 0.6667, 0.8333, 0.1859], ["N", 0.5, 0.0, 0.1859], ["N", 0.6667, 0.3333, 0.1859], ["N", 0.8333, 0.6667, 0.1859], ["N", 0.8333, 0.1667, 0.1859], ["Ga", 0.0, 0.5, 0.229], ["Ga", 0.1667, 0.8333, 0.229], ["Ga", 0.0, 0.0, 0.229], ["Ga", 0.1667, 0.3333, 0.229], ["Ga", 0.3333, 0.6667, 0.229], ["Ga", 0.3333, 0.1667, 0.229], ["Ga", 0.5, 0.5, 0.229], ["Ga", 0.6667, 0.8333, 0.229], ["Ga", 0.5, 0.0, 0.229], ["Ga", 0.6667, 0.3333, 0.229], ["Ga", 0.8333, 0.6667, 0.229], ["Ga", 0.8333, 0.1667, 0.229], ["N", 0.1667, 0.6667, 0.2431], ["N", 0.3333, 1.0, 0.2431], ["N", 0.1667, 0.1667, 0.2431], ["N", 0.3333, 0.5, 0.2431], ["N", 0.5, 0.8333, 0.2431], ["N", 0.5, 0.3333, 0.2431], ["N", 0.6667, 0.6667, 0.2431], ["N", 0.8333, 1.0, 0.2431], ["N", 0.6667, 0.1667, 0.2431], ["N", 0.8333, 0.5, 0.2431], ["N", 0.0, 0.8333, 0.2431], ["N", 1.0, 0.3333, 0.2431], ["H", 0.3333, 1.0, 0.2656], ["H", 0.1667, 0.1667, 0.2656], ["H", 0.3333, 0.5, 0.2656], ["H", 0.5, 0.8333, 0.2656], ["H", 0.6667, 0.6667, 0.2656], ["H", 0.6667, 0.1667, 0.2656], ["H", 0.8333, 0.5, 0.2656], ["H", 0.0, 0.8333, 0.2656], ["H", 1.0, 0.3333, 0.2656], ["O", 0.8517, 0.3576, 0.7101], ["O", 0.4541, 0.6134, 0.8558], ["Zr", 0.8754, 0.472, 0.7535], ["O", 0.7737, 0.765, 0.8084], ["Zr", 0.6979, 0.0049, 0.9326], ["O", 0.9805, 0.1836, 0.7185], ["O", 0.8203, 0.1652, 0.9615], ["Zr", 0.2358, 0.8447, 0.7541], ["O", 0.3262, 0.8057, 0.7167], ["O", 0.6733, 0.0546, 0.7904], ["Zr", 0.8282, 0.5032, 0.9339], ["O", 0.4945, 0.6457, 0.7093], ["O", 0.8723, 0.291, 0.7663], ["O", 0.6683, 0.0206, 0.7199], ["Zr", 0.4595, 0.9492, 0.8048], ["O", 0.9816, 0.0255, 0.8385], ["O", 0.4317, 0.3044, 0.7518], ["O", 0.4845, 0.2197, 0.9031], ["O", 0.1308, 0.3088, 0.9605], ["Hf", 0.1093, 0.0218, 0.8056], ["Zr", 0.0138, 0.8558, 0.6874], ["O", 0.1302, 0.4797, 0.9128], ["O", 0.3372, 0.7019, 0.8936], ["O", 0.6596, 0.3617, 0.9593], ["Zr", 0.4747, 0.605, 0.8077], ["O", 0.3558, 0.4078, 0.9065], ["Zr", 0.2053, 0.8238, 0.8628], ["O", 0.8382, 0.6819, 0.9585], ["O", 0.9972, 0.4989, 0.6604], ["Zr", 0.3423, 0.1648, 0.7034], ["O", 0.6063, 0.8086, 0.9095], ["O", 0.0102, 0.662, 0.916], ["O", 0.3746, 0.0356, 0.774], ["O", 0.7124, 0.3809, 0.8437], ["Zr", 0.5299, 0.4903, 0.7326], ["O", 0.9792, 0.4773, 0.9597], ["Zr", 0.2724, 0.4924, 0.8816], ["O", 0.2799, 0.1954, 0.8096], ["O", 0.5378, 0.1499, 0.8197], ["Zr", 0.7638, 0.2574, 0.8111], ["O", 0.8516, 0.6739, 0.6597], ["O", 0.1891, 0.9684, 0.7156], ["O", 0.0778, 0.8865, 0.7712], ["Zr", 0.5236, 0.8145, 0.8683], ["O", 0.1762, 0.8306, 0.9594], ["Hf", 0.6743, 0.6977, 0.9337], ["O", 0.1747, 0.502, 0.7034], ["Zr", 0.87, 0.8135, 0.7611], ["O", 0.1021, 0.8826, 0.8349], ["Zr", 0.9291, 0.1596, 0.8612], ["O", 0.8398, 0.1874, 0.6606], ["Zr", 0.5347, 0.8111, 0.7356], ["O", 0.5279, 0.6231, 0.7638], ["O", 0.6856, 0.3569, 0.7816], ["O", 0.8171, 0.3502, 0.9078], ["Zr", 0.205, 0.6792, 0.9298], ["O", 0.9489, 0.0256, 0.7796], ["O", 0.8853, 0.1303, 0.908], ["Hf", 0.1339, 0.5932, 0.8063], ["O", 0.845, 0.8051, 0.9084], ["O", 0.3315, 0.1582, 0.661], ["Zr", 0.6517, 0.1454, 0.6859], ["O", 0.7181, 0.8851, 0.7598], ["O", 0.5487, 0.4676, 0.8111], ["O", 0.0247, 0.9876, 0.9586], ["O", 0.2736, 0.5297, 0.8046], ["O", 0.3215, 0.6633, 0.6573], ["Zr", 0.9909, 0.3091, 0.9359], ["Zr", 0.3513, 0.5088, 0.6786], ["O", 0.5492, 0.8178, 0.8189], ["O", 0.7471, 0.1689, 0.8561], ["O", 0.5289, 0.0004, 0.9595], ["O", 0.0031, 0.6588, 0.7072], ["O", 0.3668, 0.1717, 0.9567], ["O", 0.3218, 0.674, 0.9606], ["O", 0.1102, 0.329, 0.8632], ["Zr", 0.185, 0.6818, 0.6868], ["O", 0.9195, 0.4817, 0.8064], ["Hf", 0.7634, 0.55, 0.8153], ["O", 0.8481, 0.6538, 0.8523], ["Zr", 0.4721, 0.3631, 0.9321], ["O", 0.506, 0.5272, 0.655], ["O", 0.002, 0.9827, 0.6596], ["Zr", 0.0345, 0.8571, 0.931], ["O", 0.5829, 0.0498, 0.904], ["O", 0.6847, 0.3318, 0.6597], ["O", 0.0878, 0.6197, 0.7619], ["O", 0.3673, 0.366, 0.7047], ["Zr", 0.9086, 0.8415, 0.8643], ["Zr", 0.4217, 0.0469, 0.9299], ["O", 0.832, 0.6202, 0.772], ["O", 0.089, 0.9208, 0.8883], ["Zr", 0.8395, 0.1088, 0.7492], ["Zr", 0.7717, 0.9507, 0.8109], ["O", 0.7105, 0.4989, 0.7205], ["O", 0.4207, 0.822, 0.7668], ["O", 0.8721, 0.826, 0.7185], ["O", 0.1382, 0.6317, 0.8504], ["O", 0.6608, 0.515, 0.9138], ["O", 0.5172, 0.1723, 0.7096], ["O", 0.5334, 0.0056, 0.6581], ["O", 0.2761, 0.8844, 0.9085], ["O", 0.1652, 0.3443, 0.6583], ["Zr", 0.6628, 0.259, 0.8789], ["Zr", 0.822, 0.5051, 0.6837], ["O", 0.2449, 0.7996, 0.8029], ["O", 0.4108, 0.9078, 0.8514], ["O", 0.6962, 0.8531, 0.9618], ["O", 0.5195, 0.5318, 0.9598], ["Zr", 0.4659, 0.2503, 0.7915], ["Zr", 0.0076, 0.3233, 0.6876], ["O", 0.9, 0.1795, 0.8176], ["O", 0.1543, 0.8153, 0.6595], ["O", 0.7477, 0.9169, 0.8584]]}, "structure_after_r2scan": {"lattice_angstrom": [[9.567, 5.524, 0.0], [-9.567, 5.524, 0.0], [0.0, 0.0, 45.359]], "sites_fractional": [["Ga", 0.9993, 0.4994, 0.6193], ["Ga", 0.166, 0.833, 0.6191], ["Ga", 0.0025, 1.0, 0.6201], ["Ga", 0.1648, 0.3313, 0.6178], ["Ga", 0.3306, 0.6651, 0.6168], ["Ga", 0.3328, 0.1654, 0.6213], ["Ga", 0.501, 0.4996, 0.6164], ["Ga", 0.6668, 0.833, 0.6118], ["Ga", 0.5006, 0.0002, 0.6188], ["Ga", 0.6662, 0.3316, 0.6189], ["Ga", 0.8375, 0.67, 0.6189], ["Ga", 0.8322, 0.1693, 0.62], ["N", 0.1642, 0.6659, 0.6041], ["N", 0.3337, 0.9995, 0.6053], ["N", 0.1673, 0.1658, 0.605], ["N", 0.3315, 0.4988, 0.6033], ["N", 0.4993, 0.8323, 0.6039], ["N", 0.4994, 0.3305, 0.6049], ["N", 0.6711, 0.6685, 0.6036], ["N", 0.8347, 0.0026, 0.6055], ["N", 0.6671, 0.1665, 0.6042], ["N", 0.8327, 0.5004, 0.6049], ["N", 0.0013, 0.8348, 0.6041], ["N", 0.9983, 0.3329, 0.6045], ["Ga", 0.1654, 0.6665, 0.5614], ["Ga", 0.333, 0.0002, 0.5622], ["Ga", 0.1675, 0.1666, 0.562], ["Ga", 0.3324, 0.4994, 0.5609], ["Ga", 0.4985, 0.8335, 0.5605], ["Ga", 0.4996, 0.3315, 0.5618], ["Ga", 0.6679, 0.6657, 0.5604], ["Ga", 0.8359, 0.0027, 0.5613], ["Ga", 0.6671, 0.1671, 0.5616], ["Ga", 0.8334, 0.4998, 0.5618], ["Ga", 0.0005, 0.8336, 0.5616], ["Ga", 0.9999, 0.3338, 0.5617], ["N", 0.0, 0.5, 0.5472], ["N", 0.1667, 0.8333, 0.5472], ["N", 0.0, 0.0, 0.5472], ["N", 0.1667, 0.3333, 0.5472], ["N", 0.3333, 0.6667, 0.5472], ["N", 0.3333, 0.1667, 0.5472], ["N", 0.5, 0.5, 0.5472], ["N", 0.6667, 0.8333, 0.5472], ["N", 0.5, 0.0, 0.5472], ["N", 0.6667, 0.3333, 0.5472], ["N", 0.8333, 0.6667, 0.5472], ["N", 0.8333, 0.1667, 0.5472], ["Ga", 0.0, 0.5, 0.504], ["Ga", 0.1667, 0.8333, 0.504], ["Ga", 0.0, 0.0, 0.504], ["Ga", 0.1667, 0.3333, 0.504], ["Ga", 0.3333, 0.6667, 0.504], ["Ga", 0.3333, 0.1667, 0.504], ["Ga", 0.5, 0.5, 0.504], ["Ga", 0.6667, 0.8333, 0.504], ["Ga", 0.5, 0.0, 0.504], ["Ga", 0.6667, 0.3333, 0.504], ["Ga", 0.8333, 0.6667, 0.504], ["Ga", 0.8333, 0.1667, 0.504], ["N", 0.1667, 0.6667, 0.4899], ["N", 0.3333, 1.0, 0.4899], ["N", 0.1667, 0.1667, 0.4899], ["N", 0.3333, 0.5, 0.4899], ["N", 0.5, 0.8333, 0.4899], ["N", 0.5, 0.3333, 0.4899], ["N", 0.6667, 0.6667, 0.4899], ["N", 0.8333, 1.0, 0.4899], ["N", 0.6667, 0.1667, 0.4899], ["N", 0.8333, 0.5, 0.4899], ["N", 0.0, 0.8333, 0.4899], ["N", 1.0, 0.3333, 0.4899], ["Ga", 0.1667, 0.6667, 0.4468], ["Ga", 0.3333, 1.0, 0.4468], ["Ga", 0.1667, 0.1667, 0.4468], ["Ga", 0.3333, 0.5, 0.4468], ["Ga", 0.5, 0.8333, 0.4468], ["Ga", 0.5, 0.3333, 0.4468], ["Ga", 0.6667, 0.6667, 0.4468], ["Ga", 0.8333, 1.0, 0.4468], ["Ga", 0.6667, 0.1667, 0.4468], ["Ga", 0.8333, 0.5, 0.4468], ["Ga", 0.0, 0.8333, 0.4468], ["Ga", 1.0, 0.3333, 0.4468], ["N", 0.0, 0.5, 0.4327], ["N", 0.1667, 0.8333, 0.4327], ["N", 0.0, 0.0, 0.4327], ["N", 0.1667, 0.3333, 0.4327], ["N", 0.3333, 0.6667, 0.4327], ["N", 0.3333, 0.1667, 0.4327], ["N", 0.5, 0.5, 0.4327], ["N", 0.6667, 0.8333, 0.4327], ["N", 0.5, 0.0, 0.4327], ["N", 0.6667, 0.3333, 0.4327], ["N", 0.8333, 0.6667, 0.4327], ["N", 0.8333, 0.1667, 0.4327], ["Ga", 0.0, 0.5, 0.3895], ["Ga", 0.1667, 0.8333, 0.3895], ["Ga", 0.0, 0.0, 0.3895], ["Ga", 0.1667, 0.3333, 0.3895], ["Ga", 0.3333, 0.6667, 0.3895], ["Ga", 0.3333, 0.1667, 0.3895], ["Ga", 0.5, 0.5, 0.3895], ["Ga", 0.6667, 0.8333, 0.3895], ["Ga", 0.5, 0.0, 0.3895], ["Ga", 0.6667, 0.3333, 0.3895], ["Ga", 0.8333, 0.6667, 0.3895], ["Ga", 0.8333, 0.1667, 0.3895], ["N", 0.1667, 0.6667, 0.3754], ["N", 0.3333, 1.0, 0.3754], ["N", 0.1667, 0.1667, 0.3754], ["N", 0.3333, 0.5, 0.3754], ["N", 0.5, 0.8333, 0.3754], ["N", 0.5, 0.3333, 0.3754], ["N", 0.6667, 0.6667, 0.3754], ["N", 0.8333, 1.0, 0.3754], ["N", 0.6667, 0.1667, 0.3754], ["N", 0.8333, 0.5, 0.3754], ["N", 0.0, 0.8333, 0.3754], ["N", 1.0, 0.3333, 0.3754], ["H", 0.3333, 1.0, 0.3529], ["H", 0.1667, 0.1667, 0.3529], ["H", 0.3333, 0.5, 0.3529], ["H", 0.5, 0.8333, 0.3529], ["H", 0.6667, 0.6667, 0.3529], ["H", 0.6667, 0.1667, 0.3529], ["H", 0.8333, 0.5, 0.3529], ["H", 0.0, 0.8333, 0.3529], ["H", 1.0, 0.3333, 0.3529], ["Ga", 0.9971, 0.4964, 0.0008], ["Ga", 0.1694, 0.834, 0.9989], ["Ga", 0.0032, 0.0005, 0.9977], ["Ga", 0.1639, 0.3303, 0.9999], ["Ga", 0.3314, 0.6659, 0.9996], ["Ga", 0.3347, 0.1654, 0.9991], ["Ga", 0.5006, 0.5044, 0.0009], ["Ga", 0.6707, 0.8366, 0.0022], ["Ga", 0.5032, 0.9989, 0.0009], ["Ga", 0.6636, 0.3348, 0.9998], ["Ga", 0.835, 0.6701, 0.0004], ["Ga", 0.8318, 0.1667, 0.0021], ["N", 0.1638, 0.6655, 0.0139], ["N", 0.3359, 0.0001, 0.0136], ["N", 0.169, 0.1655, 0.0133], ["N", 0.3309, 0.499, 0.0137], ["N", 0.5003, 0.8316, 0.0144], ["N", 0.4972, 0.3347, 0.014], ["N", 0.6686, 0.6685, 0.0148], ["N", 0.8389, 0.0028, 0.0145], ["N", 0.6651, 0.169, 0.0146], ["N", 0.832, 0.5013, 0.014], ["N", 0.003, 0.8342, 0.0137], ["N", 0.9992, 0.3327, 0.0151], ["Ga", 0.1661, 0.6668, 0.0569], ["Ga", 0.3334, 0.0001, 0.0569], ["Ga", 0.1669, 0.1662, 0.0565], ["Ga", 0.3326, 0.4997, 0.0569], ["Ga", 0.4996, 0.8328, 0.0574], ["Ga", 0.4993, 0.3332, 0.057], ["Ga", 0.6672, 0.6667, 0.0576], ["Ga", 0.8352, 0.0006, 0.0573], ["Ga", 0.6663, 0.1673, 0.0574], ["Ga", 0.8332, 0.5003, 0.057], ["Ga", 0.0007, 0.8338, 0.0567], ["Ga", 0.0003, 0.3336, 0.0576], ["N", 0.0, 0.5, 0.0714], ["N", 0.1667, 0.8333, 0.0714], ["N", 0.0, 0.0, 0.0714], ["N", 0.1667, 0.3333, 0.0714], ["N", 0.3333, 0.6667, 0.0714], ["N", 0.3333, 0.1667, 0.0714], ["N", 0.5, 0.5, 0.0714], ["N", 0.6667, 0.8333, 0.0714], ["N", 0.5, 0.0, 0.0714], ["N", 0.6667, 0.3333, 0.0714], ["N", 0.8333, 0.6667, 0.0714], ["N", 0.8333, 0.1667, 0.0714], ["Ga", 0.0, 0.5, 0.1145], ["Ga", 0.1667, 0.8333, 0.1145], ["Ga", 0.0, 0.0, 0.1145], ["Ga", 0.1667, 0.3333, 0.1145], ["Ga", 0.3333, 0.6667, 0.1145], ["Ga", 0.3333, 0.1667, 0.1145], ["Ga", 0.5, 0.5, 0.1145], ["Ga", 0.6667, 0.8333, 0.1145], ["Ga", 0.5, 0.0, 0.1145], ["Ga", 0.6667, 0.3333, 0.1145], ["Ga", 0.8333, 0.6667, 0.1145], ["Ga", 0.8333, 0.1667, 0.1145], ["N", 0.1667, 0.6667, 0.1286], ["N", 0.3333, 1.0, 0.1286], ["N", 0.1667, 0.1667, 0.1286], ["N", 0.3333, 0.5, 0.1286], ["N", 0.5, 0.8333, 0.1286], ["N", 0.5, 0.3333, 0.1286], ["N", 0.6667, 0.6667, 0.1286], ["N", 0.8333, 1.0, 0.1286], ["N", 0.6667, 0.1667, 0.1286], ["N", 0.8333, 0.5, 0.1286], ["N", 0.0, 0.8333, 0.1286], ["N", 1.0, 0.3333, 0.1286], ["Ga", 0.1667, 0.6667, 0.1718], ["Ga", 0.3333, 1.0, 0.1718], ["Ga", 0.1667, 0.1667, 0.1718], ["Ga", 0.3333, 0.5, 0.1718], ["Ga", 0.5, 0.8333, 0.1718], ["Ga", 0.5, 0.3333, 0.1718], ["Ga", 0.6667, 0.6667, 0.1718], ["Ga", 0.8333, 1.0, 0.1718], ["Ga", 0.6667, 0.1667, 0.1718], ["Ga", 0.8333, 0.5, 0.1718], ["Ga", 0.0, 0.8333, 0.1718], ["Ga", 1.0, 0.3333, 0.1718], ["N", 0.0, 0.5, 0.1859], ["N", 0.1667, 0.8333, 0.1859], ["N", 0.0, 0.0, 0.1859], ["N", 0.1667, 0.3333, 0.1859], ["N", 0.3333, 0.6667, 0.1859], ["N", 0.3333, 0.1667, 0.1859], ["N", 0.5, 0.5, 0.1859], ["N", 0.6667, 0.8333, 0.1859], ["N", 0.5, 0.0, 0.1859], ["N", 0.6667, 0.3333, 0.1859], ["N", 0.8333, 0.6667, 0.1859], ["N", 0.8333, 0.1667, 0.1859], ["Ga", 0.0, 0.5, 0.229], ["Ga", 0.1667, 0.8333, 0.229], ["Ga", 0.0, 0.0, 0.229], ["Ga", 0.1667, 0.3333, 0.229], ["Ga", 0.3333, 0.6667, 0.229], ["Ga", 0.3333, 0.1667, 0.229], ["Ga", 0.5, 0.5, 0.229], ["Ga", 0.6667, 0.8333, 0.229], ["Ga", 0.5, 0.0, 0.229], ["Ga", 0.6667, 0.3333, 0.229], ["Ga", 0.8333, 0.6667, 0.229], ["Ga", 0.8333, 0.1667, 0.229], ["N", 0.1667, 0.6667, 0.2431], ["N", 0.3333, 1.0, 0.2431], ["N", 0.1667, 0.1667, 0.2431], ["N", 0.3333, 0.5, 0.2431], ["N", 0.5, 0.8333, 0.2431], ["N", 0.5, 0.3333, 0.2431], ["N", 0.6667, 0.6667, 0.2431], ["N", 0.8333, 1.0, 0.2431], ["N", 0.6667, 0.1667, 0.2431], ["N", 0.8333, 0.5, 0.2431], ["N", 0.0, 0.8333, 0.2431], ["N", 1.0, 0.3333, 0.2431], ["H", 0.3333, 1.0, 0.2656], ["H", 0.1667, 0.1667, 0.2656], ["H", 0.3333, 0.5, 0.2656], ["H", 0.5, 0.8333, 0.2656], ["H", 0.6667, 0.6667, 0.2656], ["H", 0.6667, 0.1667, 0.2656], ["H", 0.8333, 0.5, 0.2656], ["H", 0.0, 0.8333, 0.2656], ["H", 1.0, 0.3333, 0.2656], ["O", 0.8472, 0.3563, 0.7099], ["O", 0.4452, 0.6015, 0.8554], ["Zr", 0.8615, 0.463, 0.7542], ["O", 0.7721, 0.7627, 0.8086], ["Zr", 0.6883, 0.9993, 0.9326], ["O", 0.9706, 0.1809, 0.7189], ["O", 0.814, 0.1588, 0.9616], ["Zr", 0.2232, 0.8376, 0.7542], ["O", 0.3184, 0.8007, 0.717], ["O", 0.6614, 0.0451, 0.7899], ["Zr", 0.8208, 0.4968, 0.9341], ["O", 0.4903, 0.6425, 0.7095], ["O", 0.8594, 0.2832, 0.7665], ["O", 0.6581, 0.0138, 0.7203], ["Zr", 0.4489, 0.938, 0.805], ["O", 0.9719, 0.0221, 0.8384], ["O", 0.4211, 0.2938, 0.7508], ["O", 0.4727, 0.209, 0.9043], ["O", 0.1251, 0.3042, 0.9605], ["Hf", 0.0939, 0.014, 0.8053], ["Zr", 0.0094, 0.8535, 0.6875], ["O", 0.1216, 0.4718, 0.9124], ["O", 0.3349, 0.6876, 0.8939], ["O", 0.6548, 0.3582, 0.9599], ["Zr", 0.4555, 0.5924, 0.808], ["O", 0.3476, 0.397, 0.9071], ["Zr", 0.1962, 0.8235, 0.8605], ["O", 0.8333, 0.6784, 0.9586], ["O", 0.9947, 0.4974, 0.6605], ["Zr", 0.3394, 0.1627, 0.7039], ["O", 0.6016, 0.804, 0.9095], ["O", 0.0054, 0.6574, 0.918], ["O", 0.3646, 0.0259, 0.7733], ["O", 0.6926, 0.3681, 0.8435], ["Zr", 0.5218, 0.485, 0.7334], ["O", 0.9692, 0.467, 0.9599], ["Zr", 0.2649, 0.4786, 0.8818], ["O", 0.2688, 0.1821, 0.8096], ["O", 0.5238, 0.1384, 0.819], ["Zr", 0.7494, 0.2477, 0.8113], ["O", 0.8482, 0.6711, 0.6597], ["O", 0.1843, 0.9653, 0.7156], ["O", 0.0654, 0.8792, 0.7708], ["Zr", 0.5145, 0.8038, 0.8686], ["O", 0.1884, 0.8459, 0.9579], ["Hf", 0.6687, 0.6929, 0.9337], ["O", 0.1719, 0.5, 0.7034], ["Zr", 0.8581, 0.8048, 0.761], ["O", 0.0753, 0.8672, 0.8337], ["Zr", 0.9163, 0.1516, 0.8612], ["O", 0.8375, 0.1858, 0.6607], ["Zr", 0.5202, 0.8025, 0.7363], ["O", 0.5099, 0.6137, 0.7641], ["O", 0.6722, 0.3471, 0.7814], ["O", 0.807, 0.3447, 0.9076], ["Zr", 0.2012, 0.6734, 0.9282], ["O", 0.9372, 0.0204, 0.7791], ["O", 0.8745, 0.1246, 0.9079], ["Hf", 0.1186, 0.5883, 0.8074], ["O", 0.8385, 0.7982, 0.9079], ["O", 0.328, 0.1569, 0.6613], ["Zr", 0.6488, 0.1412, 0.6863], ["O", 0.706, 0.8748, 0.7596], ["O", 0.5335, 0.4577, 0.81], ["O", 0.0174, 0.9824, 0.9581], ["O", 0.2545, 0.521, 0.8059], ["O", 0.3188, 0.6621, 0.6572], ["Zr", 0.9838, 0.3023, 0.9359], ["Zr", 0.348, 0.5071, 0.6786], ["O", 0.5386, 0.8066, 0.8186], ["O", 0.7346, 0.1618, 0.8562], ["O", 0.521, 0.9955, 0.9598], ["O", 0.0003, 0.6582, 0.7069], ["O", 0.3619, 0.168, 0.9576], ["O", 0.3135, 0.6685, 0.96], ["O", 0.1004, 0.317, 0.8637], ["Zr", 0.1803, 0.6793, 0.6865], ["O", 0.9047, 0.4738, 0.8072], ["Hf", 0.7469, 0.5397, 0.8159], ["O", 0.8236, 0.6397, 0.8535], ["Zr", 0.4665, 0.356, 0.9328], ["O", 0.5031, 0.5254, 0.6551], ["O", 0.9981, 0.9811, 0.6597], ["Zr", 0.0269, 0.8521, 0.9302], ["O", 0.5706, 0.0411, 0.9045], ["O", 0.6825, 0.3305, 0.6597], ["O", 0.0746, 0.6149, 0.7632], ["O", 0.3635, 0.3644, 0.7046], ["Zr", 0.8958, 0.8323, 0.8633], ["Zr", 0.405, 0.0326, 0.9307], ["O", 0.8146, 0.6097, 0.7721], ["O", 0.0806, 0.9119, 0.8871], ["Zr", 0.8288, 0.1009, 0.7497], ["Zr", 0.7597, 0.9424, 0.8109], ["O", 0.7023, 0.4931, 0.7204], ["O", 0.4013, 0.8061, 0.7677], ["O", 0.8671, 0.8208, 0.7184], ["O", 0.1219, 0.6281, 0.8514], ["O", 0.6538, 0.509, 0.9143], ["O", 0.5147, 0.1699, 0.7091], ["O", 0.5301, 0.0039, 0.6582], ["O", 0.2708, 0.8734, 0.906], ["O", 0.1616, 0.3425, 0.6585], ["Zr", 0.6497, 0.25, 0.8795], ["Zr", 0.8169, 0.5027, 0.684], ["O", 0.232, 0.7964, 0.8052], ["O", 0.4055, 0.8987, 0.8513], ["O", 0.6901, 0.8478, 0.9617], ["O", 0.5145, 0.5272, 0.96], ["Zr", 0.453, 0.2375, 0.7908], ["Zr", 0.0038, 0.3218, 0.688], ["O", 0.8865, 0.172, 0.8175], ["O", 0.1514, 0.8142, 0.6594], ["O", 0.7379, 0.9099, 0.8581]]}, "definitions": "The barrier for holes is the channel's valence edge less the insulator's, and that for electrons is the insulator's conduction edge less the channel's. By our own rule, the glass's valence edge passes over one filled level for every 20 anions, which in oxides usually puts it 0.2 to 0.7 eV under the highest, and with nitrogen can put it further. Its conduction edge passes over up to as many empty levels that are spread over fewer than ten atoms.", "notes_on_the_results": {"known_limit": "Against 12 measured cases on GaN and SiC, ten of this method's conduction edges were within about 0.8 eV, as often high as low. MgO's was about 3 eV too low, and that of an oxide of Al and Ti 1.5 eV too high. So a change in the barrier for electrons between insulators was no better than predicting none. "}, "run_times": ["r²SCAN and HSE06 on the channel's crystal (4 atoms): 11 s on 16 vCPUs (Intel Xeon).", "melt, quench and vibrations of the glass with PET-MAD, 6 runs (99 atoms): 2,124 to 2,845 s each on 4 vCPUs (AMD EPYC).", "r²SCAN relaxation of the glass in the DFT code, 6 runs (99 atoms): 138 to 307 s each on 16 vCPUs (AMD EPYC).", "levels of the glass in the DFT code, once with HSE06 and twice with dielectric-dependent PBE0, 6 runs (99 atoms): 221 to 571 s each on 16 vCPUs (AMD EPYC, Intel Xeon).", "melt and quench of the insulator on the channel with PET-MAD, 10 runs (282 atoms): 1,167 to 2,170 s each on 16 vCPUs (AMD EPYC, Intel Xeon).", "r²SCAN relaxation of the stack in the DFT code, 10 runs (372 atoms): 311 to 715 s each on 16 vCPUs (AMD EPYC, Intel Xeon)."]}